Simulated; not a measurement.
{"material": "NbRh on β-Ga₂O₃(010)", "family": "contacts to zinc oxide and gallium oxide", "design": {"semiconductor": "beta-Ga2O3", "face": "(010)", "contact": "NbRh"}, "name": "NbRh on β-Ga₂O₃(010)", "semiconductor": "beta-Ga2O3", "semiconductor_face": "(010)", "contact": "NbRh", "contact_structure": "relaxed from COD 2310202", "contact_space_group": "P4/mmm", "spin": "none, so any magnetic order is left out", "terminating_element": null, "segregated_element": null, "method": "Periodic cells of alternating semiconductor and contact, each with two interfaces and its own orientation of the contact, which takes the strain. The learned potential PET-MAD chose each cell's endings and arrangement. The DFT code then relaxed all but the semiconductor's middle in r²SCAN (PAW, 480 eV). A barrier joins r²SCAN's Fermi level to the bulk's HSE06 band edges through the electrostatic potential in that middle. It and the interface energy are means of the cell's two interfaces. The interface energy is against the bulk semiconductor and the strained contact, whose strain energy is the learned potential's, at the chemical potentials given, and against the pure element for any added atoms. A relaxation has settled once its forces are under 0.12 eV/Å and the next step promises under 0.03 eV, or once they are under 0.35 eV/Å and two steps have gained under 0.03 eV.", "check_against_measurements": {"summary": "This method failed its comparison with measurements on such contacts. Against published electron barriers of 28 contacts on ZnO and β-Ga₂O₃, it was 0.57 eV off (root mean square), and 0.28 eV too low on average. The difference between two contacts was 0.75 eV off, which is worse than the 0.25 eV of predicting none, as it makes barriers vary with the metal far more than measured ones do. Compounds and interface energies are unchecked. That comparison came before the search was made to favour stoichiometric faces, and a rerun of most of its cases was still worse than predicting none. The calculated gaps of ZnO and β-Ga₂O₃ are only 2.50 and 4.19 eV, against a measured 3.35 (as quoted in Allen's thesis, University of Canterbury, 2008) and 4.88 (as quoted by Mock et al., Physical Review B 96, 245205, 2017), so hole barriers are probably too low. So these values are this method's, and aren't known to be a real contact's.", "properties": {}}, "notes": ["every interface is clean and at 0 K; the search lets the outer 3 to 4 Å of each crystal mix, which for a reactive metal can take up most or all of the contact, as that may be only 11 Å thick", "the search is short and can miss the lowest arrangement, and the barriers have no image lowering or band bending", "the k-mesh is shifted to leave out the zone's centre, so states at a band's very edge aren't sampled; a negative barrier means that the Fermi level lies in the band, and its size is rough"], "caution": "Some of these results are doubtful; see the notes after them.", "electron_barrier_eV": 0.22, "hole_barrier_eV": 3.97, "hse06_band_gap_eV": 4.19, "interface_energy_J_per_m2": -0.66, "values_are": "means over the cells", "cells_without_a_result": 0, "barrier_standard_error_eV": 0.16, "barrier_standard_error_is": "from the 0.27 eV by which such a contact's cells usually scatter", "chemical_potentials_against_the_elements_eV": {"Ga": -2.61, "O": -1.74, "Nb": -0.45, "Rh": -0.45}, "cells": [{"contact_face": "(001)", "contact_strains_percent": [4.5, 1.9], "area_angstrom2": 69.1, "formula": "Ga58Nb32O96Rh24", "electron_barrier_eV": 0.22, "hole_barrier_eV": 3.97, "interface_energy_J_per_m2": -0.86, "rough_electron_barriers_at_the_semiconductors_upper_and_lower_faces_from_the_field_in_its_middle_eV": [0.28, 0.15], "k_mesh": [6, 2, 1], "largest_force_eV_per_angstrom": 0.318, "relaxation_settled": false, "thickest_mixed_layer_angstrom": 0.3, "contact_atoms": 56, "contact_atoms_over_3.6_angstrom_from_the_semiconductors": 26, "structure_from_the_learned_potential": {"lattice_angstrom": [[5.808, 0.0, 0.0], [2.884, 11.902, 0.0], [1.598, -0.573, 36.666]], "species": ["Rh", "Rh", "Rh", "Rh", "Rh", "Rh", "Rh", "Rh", "Nb", "Nb", "Nb", "Nb", "Nb", "Nb", "Nb", "O", "Nb", "O", "O", "O", "O", "O", "Ga", "O", "O", "O", "O", "Ga", "Ga", "O", "Ga", "O", "Ga", "Ga", "O", "O", "Ga", "O", "O", "O", "O", "Ga", "Ga", "Ga", "Ga", "Ga", "Ga", "O", "O", "O", "O", "O", "O", "Ga", "Ga", "Ga", "Ga", "O", "O", "O", "O", "O", "O", "Ga", "Ga", "Ga", "Ga", "O", "O", "O", "O", "O", "O", "Ga", "Ga", "Ga", "Ga", "O", "O", "O", "O", "O", "O", "Ga", "Ga", "Ga", "Ga", "O", "O", "O", "O", "O", "O", "Ga", "Ga", "Ga", "Ga", "O", "O", "O", "O", "O", "O", "Ga", "Ga", "Ga", "Ga", "O", "O", "O", "O", "O", "O", "Ga", "Ga", "Ga", "Ga", "O", "O", "O", "O", "O", "O", "Ga", "Ga", "Ga", "Ga", "O", "O", "O", "O", "O", "O", "Ga", "Ga", "Ga", "O", "Ga", "O", "O", "O", "O", "O", "Ga", "Ga", "O", "O", "O", "O", "O", "O", "Ga", "Ga", "O", "Ga", "O", "Ga", "O", "Ga", "Ga", "O", "O", "O", "Ga", "O", "O", "O", "O", "O", "O", "Nb", "Nb", "Nb", "Nb", "Nb", "Nb", "Nb", "Nb", "Rh", "Rh", "Rh", "Rh", "Rh", "Rh", "Rh", "Rh", "Nb", "Nb", "Nb", "Nb", "Nb", "Nb", "Nb", "Nb", "Rh", "Rh", "Rh", "Rh", "Rh", "Rh", "Rh", "Rh", "Nb", "Nb", "Nb", "Nb", "Nb", "Nb", "Nb", "Nb"], "cartesian_positions_angstrom": [[4.328, 8.174, -14.537], [4.336, 11.006, -14.165], [7.198, 8.045, -14.434], [7.218, 10.839, -13.965], [4.363, 5.097, -13.864], [1.382, 5.032, -13.882], [4.392, 2.087, -13.597], [1.423, 2.084, -13.607], [2.863, 6.965, -12.565], [5.78, 6.965, -12.55], [2.973, 3.728, -12.266], [2.905, 0.251, -12.222], [5.801, 0.214, -12.194], [4.439, 9.462, -12.138], [5.87, 2.873, -11.134], [2.916, 8.437, -11.185], [7.263, 9.743, -10.834], [5.763, 8.248, -10.878], [4.356, 11.518, -10.811], [7.183, 11.825, -10.643], [4.209, 3.689, -10.625], [1.677, 3.865, -10.562], [1.501, 5.844, -10.519], [5.874, 1.953, -9.302], [5.907, 5.991, -9.213], [2.865, 5.833, -9.182], [2.659, 10.007, -9.125], [4.308, 0.99, -9.082], [4.306, 10.815, -9.107], [5.916, 9.863, -9.055], [3.058, 3.894, -9.0], [2.803, 1.992, -8.976], [5.663, 7.861, -8.958], [2.856, 6.924, -7.69], [7.123, 8.0, -7.658], [4.349, 11.851, -7.616], [5.834, 4.907, -7.671], [1.57, 3.867, -7.624], [4.336, 0.022, -7.55], [4.417, 7.904, -7.607], [4.256, 3.996, -7.555], [1.4, 1.879, -7.627], [7.33, 10.013, -7.545], [4.334, 10.823, -6.061], [4.362, 1.108, -6.048], [2.983, 4.067, -6.034], [5.702, 7.82, -6.021], [2.741, 9.91, -6.074], [5.984, 1.954, -6.127], [5.909, 9.807, -6.11], [2.774, 2.075, -6.075], [2.841, 5.996, -6.104], [5.854, 5.909, -6.115], [5.802, 4.873, -4.557], [2.89, 7.029, -4.557], [7.328, 10.013, -4.557], [1.364, 1.888, -4.557], [4.192, 3.996, -4.557], [4.5, 7.906, -4.557], [1.58, 3.888, -4.557], [7.111, 8.013, -4.557], [4.309, 0.045, -4.557], [4.382, 11.857, -4.557], [4.339, 10.824, -3.038], [4.352, 1.078, -3.038], [2.982, 4.062, -3.038], [5.709, 7.839, -3.038], [2.729, 9.947, -3.038], [5.962, 1.955, -3.038], [5.926, 9.839, -3.038], [2.766, 2.062, -3.038], [2.847, 5.996, -3.038], [5.844, 5.906, -3.038], [5.802, 4.873, -1.519], [2.89, 7.029, -1.519], [7.328, 10.013, -1.519], [1.364, 1.888, -1.519], [4.192, 3.996, -1.519], [4.5, 7.906, -1.519], [1.58, 3.888, -1.519], [7.111, 8.013, -1.519], [4.309, 0.045, -1.519], [4.382, 11.857, -1.519], [4.339, 10.824, 0.0], [4.352, 1.078, 0.0], [2.982, 4.062, 0.0], [5.709, 7.839, 0.0], [2.729, 9.947, 0.0], [5.962, 1.955, 0.0], [5.926, 9.839, 0.0], [2.766, 2.062, 0.0], [2.847, 5.996, 0.0], [5.844, 5.906, 0.0], [5.802, 4.873, 1.519], [2.89, 7.029, 1.519], [7.328, 10.013, 1.519], [1.364, 1.888, 1.519], [4.192, 3.996, 1.519], [4.5, 7.906, 1.519], [1.58, 3.888, 1.519], [7.111, 8.013, 1.519], [4.309, 0.045, 1.519], [4.382, 11.857, 1.519], [4.339, 10.824, 3.038], [4.352, 1.078, 3.038], [2.982, 4.062, 3.038], [5.709, 7.839, 3.038], [2.729, 9.947, 3.038], [5.962, 1.955, 3.038], [5.926, 9.839, 3.038], [2.766, 2.062, 3.038], [2.847, 5.996, 3.038], [5.844, 5.906, 3.038], [5.802, 4.873, 4.557], [2.89, 7.029, 4.557], [7.328, 10.013, 4.557], [1.364, 1.888, 4.557], [4.192, 3.996, 4.557], [4.5, 7.906, 4.557], [1.58, 3.888, 4.557], [7.111, 8.013, 4.557], [4.309, 0.045, 4.557], [4.382, 11.857, 4.557], [4.359, 10.843, 6.098], [4.336, 1.049, 6.096], [2.966, 4.06, 6.014], [5.718, 7.849, 6.024], [2.749, 9.956, 6.103], [5.938, 1.947, 6.078], [5.947, 9.852, 6.12], [2.758, 2.054, 6.112], [2.832, 5.994, 6.087], [5.844, 5.91, 6.098], [1.345, 1.841, 7.53], [7.359, 10.066, 7.587], [2.912, 7.052, 7.57], [1.503, 3.862, 7.554], [5.738, 4.881, 7.605], [4.526, 7.912, 7.569], [7.142, 8.036, 7.648], [4.128, 4.011, 7.619], [4.436, 11.849, 7.676], [4.351, 0.082, 7.689], [2.786, 4.113, 8.964], [5.744, 7.835, 9.026], [2.863, 6.012, 9.116], [2.819, 10.015, 9.136], [6.034, 1.938, 9.124], [5.986, 9.902, 9.155], [5.781, 5.847, 9.186], [2.914, 2.102, 9.146], [4.444, 1.052, 9.275], [4.418, 10.902, 9.291], [4.528, 7.968, 10.504], [7.405, 10.017, 10.558], [1.675, 3.909, 10.493], [1.546, 1.983, 10.514], [7.155, 8.088, 10.607], [2.922, 7.087, 10.601], [5.937, 4.833, 10.732], [1.582, 0.043, 10.884], [4.457, 0.021, 10.894], [4.575, 4.241, 11.817], [5.716, 7.919, 11.982], [6.009, 9.977, 12.119], [6.07, 2.043, 11.996], [2.919, 2.03, 12.01], [6.188, 6.085, 12.073], [2.898, 9.924, 12.176], [2.968, 6.224, 12.177], [0.107, 0.086, 12.659], [3.039, 0.09, 12.665], [4.5, 2.747, 13.234], [4.516, 5.799, 13.47], [4.417, 9.535, 13.667], [1.598, 2.606, 13.537], [7.372, 9.531, 13.765], [1.684, 6.021, 13.722], [5.89, 7.643, 14.969], [3.062, 4.27, 15.025], [5.96, 4.314, 15.054], [3.043, 7.689, 15.104], [5.907, 1.421, 15.21], [3.066, 1.403, 15.218], [5.894, 10.543, 15.622], [3.017, 10.565, 15.635], [1.586, 0.312, 17.181], [4.486, 0.292, 17.193], [4.491, 3.108, 17.051], [4.474, 5.904, 17.007], [4.473, 8.76, 17.161], [1.592, 3.1, 17.05], [1.569, 5.889, 17.038], [7.356, 8.748, 17.134], [3.012, 10.526, 18.678], [5.918, 10.528, 18.696], [3.042, 1.606, 19.014], [3.032, 4.426, 18.989], [3.018, 7.398, 19.1], [5.939, 1.603, 19.011], [5.929, 4.427, 18.993], [5.918, 7.397, 19.092], [1.566, 0.093, 20.858], [4.525, 0.133, 20.895], [4.476, 2.87, 20.986], [4.471, 5.759, 20.8], [4.447, 9.203, 20.567], [1.569, 2.856, 20.985], [1.57, 5.795, 20.733], [7.391, 9.222, 20.562]]}, "structure_relaxed_in_r2scan": {"lattice_angstrom": [[5.808, 0.0, 0.0], [2.884, 11.902, 0.0], [1.465, -0.588, 36.575]], "species": ["Rh", "Rh", "Rh", "Rh", "Rh", "Rh", "Rh", "Rh", "Nb", "Nb", "Nb", "Nb", "Nb", "Nb", "Nb", "O", "Nb", "O", "O", "O", "O", "O", "Ga", "O", "O", "O", "O", "Ga", "Ga", "O", "Ga", "O", "Ga", "Ga", "O", "O", "Ga", "O", "O", "O", "O", "Ga", "Ga", "Ga", "Ga", "Ga", "Ga", "O", "O", "O", "O", "O", "O", "Ga", "Ga", "Ga", "Ga", "O", "O", "O", "O", "O", "O", "Ga", "Ga", "Ga", "Ga", "O", "O", "O", "O", "O", "O", "Ga", "Ga", "Ga", "Ga", "O", "O", "O", "O", "O", "O", "Ga", "Ga", "Ga", "Ga", "O", "O", "O", "O", "O", "O", "Ga", "Ga", "Ga", "Ga", "O", "O", "O", "O", "O", "O", "Ga", "Ga", "Ga", "Ga", "O", "O", "O", "O", "O", "O", "Ga", "Ga", "Ga", "Ga", "O", "O", "O", "O", "O", "O", "Ga", "Ga", "Ga", "Ga", "O", "O", "O", "O", "O", "O", "Ga", "Ga", "Ga", "O", "Ga", "O", "O", "O", "O", "O", "Ga", "Ga", "O", "O", "O", "O", "O", "O", "Ga", "Ga", "O", "Ga", "O", "Ga", "O", "Ga", "Ga", "O", "O", "O", "Ga", "O", "O", "O", "O", "O", "O", "Nb", "Nb", "Nb", "Nb", "Nb", "Nb", "Nb", "Nb", "Rh", "Rh", "Rh", "Rh", "Rh", "Rh", "Rh", "Rh", "Nb", "Nb", "Nb", "Nb", "Nb", "Nb", "Nb", "Nb", "Rh", "Rh", "Rh", "Rh", "Rh", "Rh", "Rh", "Rh", "Nb", "Nb", "Nb", "Nb", "Nb", "Nb", "Nb", "Nb"], "cartesian_positions_angstrom": [[4.367, 8.083, -14.6], [4.338, 10.964, -14.104], [7.26, 7.89, -14.495], [7.231, 10.59, -13.795], [4.39, 5.072, -13.834], [1.367, 4.967, -13.84], [4.391, 2.096, -13.537], [1.424, 2.054, -13.572], [2.872, 6.934, -12.555], [5.862, 6.941, -12.553], [2.995, 3.73, -12.235], [2.945, 0.228, -12.266], [5.797, 0.231, -12.202], [4.467, 9.398, -12.155], [5.884, 2.905, -11.197], [2.953, 8.429, -11.14], [7.298, 9.712, -10.825], [5.827, 8.24, -10.887], [4.373, 11.445, -10.848], [7.173, 11.803, -10.628], [4.211, 3.669, -10.599], [1.716, 3.845, -10.518], [1.513, 5.809, -10.504], [5.9, 1.981, -9.271], [5.912, 6.005, -9.176], [2.869, 5.822, -9.142], [2.687, 10.009, -9.104], [4.351, 0.999, -9.094], [4.323, 10.84, -9.124], [5.914, 9.85, -9.027], [3.081, 3.884, -9.003], [2.842, 1.994, -8.914], [5.672, 7.868, -8.952], [2.856, 6.916, -7.676], [7.126, 8.003, -7.62], [4.346, 11.862, -7.615], [5.845, 4.917, -7.66], [1.577, 3.874, -7.585], [4.338, 0.021, -7.546], [4.428, 7.881, -7.583], [4.264, 4.009, -7.534], [1.346, 1.89, -7.684], [7.346, 10.023, -7.554], [4.338, 10.839, -6.082], [4.352, 1.109, -6.065], [2.98, 4.052, -6.056], [5.7, 7.828, -6.041], [2.743, 9.928, -6.054], [5.984, 1.936, -6.11], [5.915, 9.82, -6.08], [2.771, 2.072, -6.038], [2.84, 5.99, -6.081], [5.856, 5.916, -6.09], [5.802, 4.873, -4.557], [2.89, 7.029, -4.557], [7.328, 10.013, -4.557], [1.364, 1.888, -4.557], [4.192, 3.996, -4.557], [4.5, 7.906, -4.557], [1.58, 3.888, -4.557], [7.111, 8.013, -4.557], [4.309, 0.045, -4.557], [4.382, 11.857, -4.557], [4.339, 10.824, -3.038], [4.352, 1.078, -3.038], [2.982, 4.062, -3.038], [5.709, 7.839, -3.038], [2.729, 9.947, -3.038], [5.962, 1.955, -3.038], [5.926, 9.839, -3.038], [2.766, 2.062, -3.038], [2.847, 5.996, -3.038], [5.844, 5.906, -3.038], [5.802, 4.873, -1.519], [2.89, 7.029, -1.519], [7.328, 10.013, -1.519], [1.364, 1.888, -1.519], [4.192, 3.996, -1.519], [4.5, 7.906, -1.519], [1.58, 3.888, -1.519], [7.111, 8.013, -1.519], [4.309, 0.045, -1.519], [4.382, 11.857, -1.519], [4.339, 10.824, 0.0], [4.352, 1.078, 0.0], [2.982, 4.062, 0.0], [5.709, 7.839, 0.0], [2.729, 9.947, 0.0], [5.962, 1.955, 0.0], [5.926, 9.839, 0.0], [2.766, 2.062, 0.0], [2.847, 5.996, 0.0], [5.844, 5.906, 0.0], [5.802, 4.873, 1.519], [2.89, 7.029, 1.519], [7.328, 10.013, 1.519], [1.364, 1.888, 1.519], [4.192, 3.996, 1.519], [4.5, 7.906, 1.519], [1.58, 3.888, 1.519], [7.111, 8.013, 1.519], [4.309, 0.045, 1.519], [4.382, 11.857, 1.519], [4.339, 10.824, 3.038], [4.352, 1.078, 3.038], [2.982, 4.062, 3.038], [5.709, 7.839, 3.038], [2.729, 9.947, 3.038], [5.962, 1.955, 3.038], [5.926, 9.839, 3.038], [2.766, 2.062, 3.038], [2.847, 5.996, 3.038], [5.844, 5.906, 3.038], [5.802, 4.873, 4.557], [2.89, 7.029, 4.557], [7.328, 10.013, 4.557], [1.364, 1.888, 4.557], [4.192, 3.996, 4.557], [4.5, 7.906, 4.557], [1.58, 3.888, 4.557], [7.111, 8.013, 4.557], [4.309, 0.045, 4.557], [4.382, 11.857, 4.557], [4.35, 10.844, 6.114], [4.346, 1.057, 6.103], [2.979, 4.057, 6.094], [5.711, 7.85, 6.044], [2.732, 9.974, 6.08], [5.955, 1.93, 6.06], [5.938, 9.855, 6.074], [2.766, 2.048, 6.071], [2.833, 5.996, 6.073], [5.848, 5.916, 6.071], [1.368, 1.868, 7.55], [7.335, 10.054, 7.584], [2.884, 7.026, 7.585], [1.594, 3.863, 7.572], [5.822, 4.854, 7.577], [4.469, 7.945, 7.513], [7.114, 8.047, 7.606], [4.188, 4.012, 7.633], [4.389, 11.844, 7.666], [4.298, 0.056, 7.65], [3.019, 4.061, 9.198], [5.661, 7.87, 9.0], [2.841, 5.99, 9.101], [2.728, 10.025, 9.134], [5.952, 1.892, 9.056], [5.91, 9.902, 9.135], [5.794, 5.95, 9.054], [2.803, 2.015, 9.072], [4.362, 1.024, 9.245], [4.335, 10.903, 9.288], [4.374, 7.962, 10.404], [7.309, 10.0, 10.573], [1.512, 3.908, 10.393], [1.4, 2.023, 10.454], [7.033, 8.06, 10.615], [2.801, 7.042, 10.604], [5.795, 4.86, 10.55], [1.452, 0.057, 10.86], [4.329, 0.029, 10.853], [4.283, 3.867, 10.794], [5.484, 7.869, 11.924], [5.919, 10.012, 12.129], [5.961, 2.097, 11.97], [2.682, 2.066, 11.971], [5.869, 5.966, 12.032], [2.761, 9.97, 12.154], [2.828, 6.082, 12.13], [-0.01, 0.114, 12.619], [2.874, 0.113, 12.628], [4.298, 2.937, 12.782], [4.313, 5.999, 13.61], [4.323, 9.487, 13.639], [1.419, 2.498, 13.618], [7.272, 9.574, 13.763], [1.474, 5.946, 13.659], [5.841, 7.667, 15.018], [2.924, 4.21, 14.909], [5.744, 4.219, 14.894], [2.907, 7.68, 15.074], [5.672, 1.359, 15.181], [3.018, 1.359, 15.183], [5.77, 10.475, 15.658], [2.91, 10.489, 15.667], [1.46, 0.333, 17.048], [4.354, 0.228, 17.218], [4.339, 3.119, 16.999], [4.353, 5.881, 16.986], [4.354, 8.686, 17.157], [1.438, 3.109, 16.962], [1.452, 5.871, 16.995], [7.25, 8.696, 17.157], [2.908, 10.5, 18.668], [5.775, 10.494, 18.67], [2.888, 1.598, 18.962], [2.907, 4.375, 18.915], [2.91, 7.373, 19.084], [5.823, 1.605, 18.946], [5.802, 4.378, 18.896], [5.807, 7.4, 19.056], [1.436, 0.082, 20.789], [4.394, 0.089, 20.809], [4.345, 2.82, 20.934], [4.386, 5.682, 20.684], [4.323, 9.231, 20.619], [1.442, 2.806, 20.938], [1.455, 5.725, 20.591], [7.289, 9.224, 20.592]]}}, {"contact_face": "(100)", "contact_strains_percent": [3.0, 1.9], "area_angstrom2": 69.1, "formula": "Ga63Nb29O104Rh24", "electron_barrier_eV": 0.4, "hole_barrier_eV": 3.79, "interface_energy_J_per_m2": -0.52, "rough_electron_barriers_at_the_semiconductors_upper_and_lower_faces_from_the_field_in_its_middle_eV": [0.5, 0.3], "k_mesh": [6, 2, 1], "largest_force_eV_per_angstrom": 0.324, "relaxation_settled": true, "thickest_mixed_layer_angstrom": 1.1, "contact_atoms": 53, "contact_atoms_over_3.6_angstrom_from_the_semiconductors": 28, "structure_from_the_learned_potential": {"lattice_angstrom": [[5.808, 0.0, 0.0], [2.884, 11.902, 0.0], [-2.773, -5.938, 37.613]], "species": ["Nb", "Nb", "Nb", "Nb", "Nb", "Nb", "Rh", "Rh", "Rh", "Rh", "Rh", "Rh", "Nb", "Nb", "Nb", "Nb", "Nb", "O", "Nb", "Ga", "Ga", "O", "O", "Ga", "O", "O", "O", "O", "O", "Ga", "O", "O", "O", "Ga", "Ga", "O", "Ga", "O", "Ga", "O", "O", "Ga", "O", "O", "O", "Ga", "Ga", "O", "O", "O", "O", "Ga", "O", "O", "O", "Ga", "Ga", "Ga", "Ga", "Ga", "Ga", "Ga", "O", "O", "O", "O", "O", "O", "Ga", "Ga", "Ga", "Ga", "O", "O", "O", "O", "O", "O", "Ga", "Ga", "Ga", "Ga", "O", "O", "O", "O", "O", "O", "Ga", "Ga", "Ga", "Ga", "O", "O", "O", "O", "O", "O", "Ga", "Ga", "Ga", "Ga", "O", "O", "O", "O", "O", "O", "Ga", "Ga", "Ga", "Ga", "O", "O", "O", "O", "O", "O", "Ga", "Ga", "Ga", "Ga", "O", "O", "O", "O", "O", "O", "Ga", "Ga", "Ga", "Ga", "O", "O", "O", "O", "O", "O", "Ga", "Ga", "Ga", "Ga", "O", "O", "O", "O", "O", "O", "Ga", "Ga", "Ga", "O", "O", "O", "O", "O", "O", "Ga", "O", "O", "Ga", "O", "Ga", "O", "Ga", "O", "Ga", "O", "Ga", "Ga", "Ga", "O", "O", "O", "O", "O", "O", "Ga", "O", "O", "O", "O", "O", "Nb", "Nb", "Nb", "Nb", "Nb", "O", "O", "Rh", "Rh", "Rh", "Rh", "Rh", "Rh", "Nb", "Nb", "Nb", "Nb", "Nb", "Nb", "Rh", "Rh", "Rh", "Rh", "Rh", "Rh", "Nb", "Nb", "Nb", "Nb", "Nb", "Nb", "Rh", "Rh", "Rh", "Rh", "Rh", "Rh"], "cartesian_positions_angstrom": [[7.206, 9.99, -16.561], [4.262, 6.021, -16.493], [1.322, 2.04, -16.484], [7.161, 6.048, -16.42], [4.219, 2.004, -16.354], [4.302, 10.055, -16.245], [2.927, 8.047, -15.039], [5.787, 8.059, -15.021], [5.733, 3.98, -14.992], [2.723, 4.05, -14.843], [5.72, 0.034, -14.844], [2.884, -0.014, -14.818], [7.324, 9.772, -13.776], [1.55, 1.954, -13.748], [4.444, 5.949, -13.748], [1.514, 6.326, -13.694], [4.506, 2.17, -13.58], [5.108, 4.099, -12.903], [4.485, 8.321, -12.523], [2.972, 11.731, -12.277], [5.786, 11.717, -12.254], [3.033, 6.617, -12.237], [5.804, 6.468, -12.2], [2.79, 4.076, -12.164], [5.973, 9.738, -12.094], [2.861, 9.685, -12.092], [6.015, 1.815, -12.085], [2.874, 2.077, -12.047], [7.252, 11.773, -10.887], [5.644, 5.005, -10.924], [4.399, 11.83, -10.856], [1.409, 3.988, -10.769], [3.943, 4.316, -10.679], [1.374, 2.019, -10.572], [7.321, 9.77, -10.533], [4.369, 8.004, -10.49], [2.84, 6.979, -10.412], [7.129, 7.939, -10.373], [4.34, 0.997, -9.282], [2.796, 2.067, -9.249], [5.738, 5.857, -9.227], [4.349, 10.815, -9.197], [5.94, 1.882, -9.175], [5.922, 9.868, -9.12], [2.722, 10.03, -9.101], [5.707, 7.782, -9.083], [3.0, 4.073, -9.022], [2.748, 5.953, -8.944], [4.279, 0.084, -7.677], [4.392, 11.858, -7.664], [1.552, 3.821, -7.672], [5.8, 4.869, -7.664], [4.501, 7.914, -7.582], [4.21, 3.933, -7.579], [7.098, 8.042, -7.554], [7.296, 10.053, -7.563], [1.312, 1.859, -7.565], [2.876, 7.084, -7.494], [4.337, 10.847, -6.089], [4.325, 1.06, -6.093], [2.993, 4.045, -6.037], [5.717, 7.83, -6.048], [2.727, 9.972, -6.097], [5.936, 1.94, -6.084], [5.917, 9.864, -6.095], [2.744, 2.053, -6.112], [2.842, 5.969, -6.057], [5.857, 5.88, -6.124], [5.802, 4.873, -4.557], [2.89, 7.029, -4.557], [7.328, 10.013, -4.557], [1.364, 1.888, -4.557], [4.192, 3.996, -4.557], [4.5, 7.906, -4.557], [1.58, 3.888, -4.557], [7.111, 8.013, -4.557], [4.309, 0.045, -4.557], [4.382, 11.857, -4.557], [4.339, 10.824, -3.038], [4.352, 1.078, -3.038], [2.982, 4.062, -3.038], [5.709, 7.839, -3.038], [2.729, 9.947, -3.038], [5.962, 1.955, -3.038], [5.926, 9.839, -3.038], [2.766, 2.062, -3.038], [2.847, 5.996, -3.038], [5.844, 5.906, -3.038], [5.802, 4.873, -1.519], [2.89, 7.029, -1.519], [7.328, 10.013, -1.519], [1.364, 1.888, -1.519], [4.192, 3.996, -1.519], [4.5, 7.906, -1.519], [1.58, 3.888, -1.519], [7.111, 8.013, -1.519], [4.309, 0.045, -1.519], [4.382, 11.857, -1.519], [4.339, 10.824, 0.0], [4.352, 1.078, 0.0], [2.982, 4.062, 0.0], [5.709, 7.839, 0.0], [2.729, 9.947, 0.0], [5.962, 1.955, 0.0], [5.926, 9.839, 0.0], [2.766, 2.062, 0.0], [2.847, 5.996, 0.0], [5.844, 5.906, 0.0], [5.802, 4.873, 1.519], [2.89, 7.029, 1.519], [7.328, 10.013, 1.519], [1.364, 1.888, 1.519], [4.192, 3.996, 1.519], [4.5, 7.906, 1.519], [1.58, 3.888, 1.519], [7.111, 8.013, 1.519], [4.309, 0.045, 1.519], [4.382, 11.857, 1.519], [4.339, 10.824, 3.038], [4.352, 1.078, 3.038], [2.982, 4.062, 3.038], [5.709, 7.839, 3.038], [2.729, 9.947, 3.038], [5.962, 1.955, 3.038], [5.926, 9.839, 3.038], [2.766, 2.062, 3.038], [2.847, 5.996, 3.038], [5.844, 5.906, 3.038], [5.802, 4.873, 4.557], [2.89, 7.029, 4.557], [7.328, 10.013, 4.557], [1.364, 1.888, 4.557], [4.192, 3.996, 4.557], [4.5, 7.906, 4.557], [1.58, 3.888, 4.557], [7.111, 8.013, 4.557], [4.309, 0.045, 4.557], [4.382, 11.857, 4.557], [4.365, 10.832, 6.081], [4.338, 1.06, 6.082], [2.973, 4.085, 6.042], [5.693, 7.855, 6.066], [2.762, 9.943, 6.07], [5.944, 1.949, 6.078], [5.942, 9.834, 6.119], [2.762, 2.06, 6.099], [2.853, 6.024, 6.136], [5.862, 5.934, 6.055], [5.796, 4.846, 7.496], [1.355, 1.862, 7.545], [7.396, 10.007, 7.556], [1.56, 3.866, 7.599], [4.189, 3.986, 7.574], [4.296, 0.017, 7.625], [4.51, 7.931, 7.648], [7.148, 8.054, 7.677], [4.415, 11.844, 7.638], [2.904, 7.032, 7.692], [5.891, 5.977, 8.972], [5.858, 1.939, 9.045], [2.98, 4.013, 9.068], [2.846, 9.986, 9.094], [5.722, 7.875, 9.149], [2.723, 2.048, 9.12], [4.276, 1.022, 9.173], [2.866, 5.931, 9.211], [4.433, 10.898, 9.223], [5.962, 9.817, 9.258], [5.83, 4.911, 10.374], [1.181, 1.936, 10.512], [7.503, 9.993, 10.539], [1.566, 3.889, 10.529], [4.26, 3.993, 10.527], [7.207, 7.896, 10.681], [7.151, 11.879, 10.708], [4.486, 7.674, 10.72], [1.592, 0.111, 10.722], [2.896, 6.579, 10.947], [2.817, 9.609, 12.086], [5.957, 2.43, 12.094], [5.88, 9.91, 12.168], [5.847, 5.209, 12.216], [2.89, 2.218, 12.248], [2.951, 0.042, 12.336], [4.339, 3.771, 12.595], [4.374, 8.238, 12.623], [1.578, 3.883, 12.74], [7.213, 8.166, 12.743], [1.427, 0.075, 13.454], [4.451, 0.145, 13.471], [2.964, 6.122, 13.622], [5.82, 6.156, 14.126], [2.883, 9.694, 14.376], [5.833, 2.389, 14.362], [5.796, 9.659, 14.417], [2.934, 2.382, 14.458], [1.466, 0.065, 15.426], [4.39, 0.063, 15.449], [4.347, 4.227, 15.609], [4.334, 7.91, 15.715], [1.445, 4.15, 15.746], [7.261, 7.9, 15.735], [2.901, 6.035, 17.061], [5.802, 6.036, 17.06], [5.789, 10.081, 17.031], [2.911, 1.958, 17.028], [2.893, 10.094, 17.018], [5.808, 1.955, 16.981], [4.344, 8.055, 18.518], [7.248, 8.064, 18.465], [4.341, 0.082, 18.481], [4.352, 3.991, 18.354], [1.443, 0.075, 18.436], [1.444, 4.014, 18.493], [2.903, 5.992, 19.876], [5.83, 6.008, 19.861], [5.793, 10.004, 19.855], [2.903, 2.091, 19.829], [2.892, 10.006, 19.885], [5.841, 2.076, 19.8]]}, "structure_relaxed_in_r2scan": {"lattice_angstrom": [[5.808, 0.0, 0.0], [2.884, 11.902, 0.0], [-2.675, -5.898, 37.536]], "species": ["Nb", "Nb", "Nb", "Nb", "Nb", "Nb", "Rh", "Rh", "Rh", "Rh", "Rh", "Rh", "Nb", "Nb", "Nb", "Nb", "Nb", "O", "Nb", "Ga", "Ga", "O", "O", "Ga", "O", "O", "O", "O", "O", "Ga", "O", "O", "O", "Ga", "Ga", "O", "Ga", "O", "Ga", "O", "O", "Ga", "O", "O", "O", "Ga", "Ga", "O", "O", "O", "O", "Ga", "O", "O", "O", "Ga", "Ga", "Ga", "Ga", "Ga", "Ga", "Ga", "O", "O", "O", "O", "O", "O", "Ga", "Ga", "Ga", "Ga", "O", "O", "O", "O", "O", "O", "Ga", "Ga", "Ga", "Ga", "O", "O", "O", "O", "O", "O", "Ga", "Ga", "Ga", "Ga", "O", "O", "O", "O", "O", "O", "Ga", "Ga", "Ga", "Ga", "O", "O", "O", "O", "O", "O", "Ga", "Ga", "Ga", "Ga", "O", "O", "O", "O", "O", "O", "Ga", "Ga", "Ga", "Ga", "O", "O", "O", "O", "O", "O", "Ga", "Ga", "Ga", "Ga", "O", "O", "O", "O", "O", "O", "Ga", "Ga", "Ga", "Ga", "O", "O", "O", "O", "O", "O", "Ga", "Ga", "Ga", "O", "O", "O", "O", "O", "O", "Ga", "O", "O", "Ga", "O", "Ga", "O", "Ga", "O", "Ga", "O", "Ga", "Ga", "Ga", "O", "O", "O", "O", "O", "O", "Ga", "O", "O", "O", "O", "O", "Nb", "Nb", "Nb", "Nb", "Nb", "O", "O", "Rh", "Rh", "Rh", "Rh", "Rh", "Rh", "Nb", "Nb", "Nb", "Nb", "Nb", "Nb", "Rh", "Rh", "Rh", "Rh", "Rh", "Rh", "Nb", "Nb", "Nb", "Nb", "Nb", "Nb", "Rh", "Rh", "Rh", "Rh", "Rh", "Rh"], "cartesian_positions_angstrom": [[7.178, 10.013, -16.538], [4.235, 5.979, -16.447], [1.247, 2.014, -16.435], [7.118, 6.06, -16.38], [4.154, 1.982, -16.306], [4.243, 10.111, -16.25], [2.958, 8.03, -15.01], [5.753, 8.083, -14.997], [5.749, 3.985, -14.966], [2.759, 4.089, -14.826], [5.622, 0.003, -14.798], [2.8, -0.046, -14.771], [7.392, 9.684, -13.768], [1.575, 1.991, -13.759], [4.471, 5.961, -13.756], [1.543, 6.276, -13.684], [4.514, 2.192, -13.586], [5.199, 4.122, -12.866], [4.504, 8.326, -12.485], [2.998, 11.736, -12.308], [5.814, 11.703, -12.272], [3.046, 6.66, -12.204], [5.838, 6.497, -12.176], [2.818, 4.079, -12.133], [6.028, 9.723, -12.085], [2.888, 9.682, -12.061], [6.046, 1.797, -12.083], [2.875, 2.101, -12.016], [7.263, 11.775, -10.87], [5.684, 4.996, -10.939], [4.421, 11.828, -10.842], [1.448, 3.98, -10.666], [3.986, 4.309, -10.651], [1.387, 2.004, -10.577], [7.341, 9.786, -10.525], [4.381, 8.021, -10.437], [2.857, 6.993, -10.393], [7.157, 7.962, -10.309], [4.346, 0.993, -9.295], [2.79, 2.056, -9.201], [5.758, 5.863, -9.216], [4.362, 10.827, -9.213], [5.948, 1.876, -9.161], [5.935, 9.882, -9.081], [2.736, 10.043, -9.074], [5.711, 7.784, -9.084], [2.982, 4.077, -9.048], [2.757, 5.956, -8.926], [4.288, 0.085, -7.674], [4.398, 11.859, -7.657], [1.558, 3.829, -7.635], [5.796, 4.872, -7.675], [4.506, 7.908, -7.559], [4.203, 3.942, -7.578], [7.107, 8.044, -7.51], [7.304, 10.053, -7.569], [1.322, 1.859, -7.582], [2.88, 7.078, -7.491], [4.34, 10.851, -6.103], [4.333, 1.06, -6.108], [2.99, 4.04, -6.064], [5.722, 7.831, -6.062], [2.726, 9.983, -6.078], [5.948, 1.926, -6.074], [5.922, 9.87, -6.064], [2.749, 2.048, -6.083], [2.842, 5.967, -6.04], [5.848, 5.877, -6.112], [5.802, 4.873, -4.557], [2.89, 7.029, -4.557], [7.328, 10.013, -4.557], [1.364, 1.888, -4.557], [4.192, 3.996, -4.557], [4.5, 7.906, -4.557], [1.58, 3.888, -4.557], [7.111, 8.013, -4.557], [4.309, 0.045, -4.557], [4.382, 11.857, -4.557], [4.339, 10.824, -3.038], [4.352, 1.078, -3.038], [2.982, 4.062, -3.038], [5.709, 7.839, -3.038], [2.729, 9.947, -3.038], [5.962, 1.955, -3.038], [5.926, 9.839, -3.038], [2.766, 2.062, -3.038], [2.847, 5.996, -3.038], [5.844, 5.906, -3.038], [5.802, 4.873, -1.519], [2.89, 7.029, -1.519], [7.328, 10.013, -1.519], [1.364, 1.888, -1.519], [4.192, 3.996, -1.519], [4.5, 7.906, -1.519], [1.58, 3.888, -1.519], [7.111, 8.013, -1.519], [4.309, 0.045, -1.519], [4.382, 11.857, -1.519], [4.339, 10.824, 0.0], [4.352, 1.078, 0.0], [2.982, 4.062, 0.0], [5.709, 7.839, 0.0], [2.729, 9.947, 0.0], [5.962, 1.955, 0.0], [5.926, 9.839, 0.0], [2.766, 2.062, 0.0], [2.847, 5.996, 0.0], [5.844, 5.906, 0.0], [5.802, 4.873, 1.519], [2.89, 7.029, 1.519], [7.328, 10.013, 1.519], [1.364, 1.888, 1.519], [4.192, 3.996, 1.519], [4.5, 7.906, 1.519], [1.58, 3.888, 1.519], [7.111, 8.013, 1.519], [4.309, 0.045, 1.519], [4.382, 11.857, 1.519], [4.339, 10.824, 3.038], [4.352, 1.078, 3.038], [2.982, 4.062, 3.038], [5.709, 7.839, 3.038], [2.729, 9.947, 3.038], [5.962, 1.955, 3.038], [5.926, 9.839, 3.038], [2.766, 2.062, 3.038], [2.847, 5.996, 3.038], [5.844, 5.906, 3.038], [5.802, 4.873, 4.557], [2.89, 7.029, 4.557], [7.328, 10.013, 4.557], [1.364, 1.888, 4.557], [4.192, 3.996, 4.557], [4.5, 7.906, 4.557], [1.58, 3.888, 4.557], [7.111, 8.013, 4.557], [4.309, 0.045, 4.557], [4.382, 11.857, 4.557], [4.358, 10.832, 6.092], [4.34, 1.058, 6.093], [2.969, 4.08, 6.065], [5.699, 7.858, 6.097], [2.752, 9.952, 6.056], [5.949, 1.94, 6.06], [5.938, 9.837, 6.086], [2.76, 2.052, 6.067], [2.855, 6.021, 6.118], [5.851, 5.934, 6.039], [5.793, 4.861, 7.502], [1.349, 1.868, 7.556], [7.389, 10.002, 7.575], [1.557, 3.876, 7.561], [4.187, 3.999, 7.565], [4.286, 0.014, 7.612], [4.51, 7.919, 7.639], [7.145, 8.044, 7.624], [4.409, 11.849, 7.624], [2.903, 7.024, 7.696], [5.891, 5.98, 8.963], [5.845, 1.935, 9.016], [2.981, 4.016, 9.085], [2.843, 9.983, 9.076], [5.72, 7.873, 9.179], [2.724, 2.065, 9.075], [4.26, 1.012, 9.175], [2.858, 5.93, 9.196], [4.432, 10.897, 9.22], [5.966, 9.813, 9.19], [5.832, 4.93, 10.384], [1.148, 1.91, 10.507], [7.499, 10.002, 10.545], [1.552, 3.877, 10.501], [4.253, 4.028, 10.527], [7.208, 7.918, 10.646], [7.155, 11.867, 10.678], [4.487, 7.664, 10.707], [1.596, 0.112, 10.68], [2.898, 6.56, 10.958], [2.834, 9.625, 12.054], [5.937, 2.42, 12.041], [5.889, 9.907, 12.128], [5.849, 5.209, 12.217], [2.881, 2.173, 12.203], [2.952, 0.061, 12.34], [4.329, 3.75, 12.59], [4.382, 8.279, 12.609], [1.57, 3.846, 12.72], [7.254, 8.186, 12.737], [1.369, 0.041, 13.363], [4.517, 0.094, 13.391], [2.915, 6.106, 13.643], [5.794, 6.11, 14.116], [2.886, 9.741, 14.353], [5.829, 2.36, 14.303], [5.804, 9.692, 14.371], [2.932, 2.377, 14.399], [1.471, 0.103, 15.338], [4.382, 0.111, 15.366], [4.375, 4.193, 15.611], [4.342, 7.931, 15.668], [1.458, 4.142, 15.734], [7.238, 7.922, 15.692], [2.908, 6.07, 16.968], [5.788, 6.079, 16.993], [5.792, 10.076, 16.988], [2.89, 1.99, 16.983], [2.895, 10.101, 16.987], [5.79, 2.024, 16.935], [4.371, 8.134, 18.499], [7.276, 8.113, 18.441], [4.338, 0.093, 18.45], [4.326, 4.005, 18.347], [1.43, 0.115, 18.388], [1.422, 4.023, 18.451], [2.931, 6.037, 19.772], [5.833, 6.073, 19.774], [5.837, 10.036, 19.826], [2.926, 2.128, 19.773], [2.923, 10.034, 19.859], [5.862, 2.098, 19.757]]}}, {"contact_face": "(101)", "contact_strains_percent": [6.5, -4.9], "area_angstrom2": 69.1, "formula": "Ga63Nb30O104Rh30", "electron_barrier_eV": 0.04, "hole_barrier_eV": 4.14, "interface_energy_J_per_m2": -0.6, "k_mesh": [6, 2, 1], "largest_force_eV_per_angstrom": 0.102, "relaxation_settled": true, "thickest_mixed_layer_angstrom": 2.5, "contact_atoms": 60, "contact_atoms_over_3.6_angstrom_from_the_semiconductors": 32, "structure_from_the_learned_potential": {"lattice_angstrom": [[5.808, 0.0, 0.0], [2.884, 11.902, 0.0], [1.971, 2.42, 39.5]], "species": ["Rh", "Rh", "Nb", "Rh", "Nb", "Nb", "Rh", "Nb", "Rh", "Nb", "Rh", "O", "Rh", "Rh", "Rh", "Rh", "Nb", "Nb", "Nb", "Ga", "O", "O", "Nb", "O", "Nb", "O", "O", "Ga", "O", "O", "O", "Ga", "O", "O", "Ga", "O", "Ga", "O", "Ga", "O", "O", "Ga", "O", "O", "O", "Ga", "Ga", "Ga", "O", "O", "O", "O", "O", "O", "O", "Ga", "Ga", "Ga", "Ga", "Ga", "Ga", "Ga", "Ga", "O", "O", "O", "O", "O", "O", "Ga", "Ga", "Ga", "Ga", "O", "O", "O", "O", "O", "O", "Ga", "Ga", "Ga", "Ga", "O", "O", "O", "O", "O", "O", "Ga", "Ga", "Ga", "Ga", "O", "O", "O", "O", "O", "O", "Ga", "Ga", "Ga", "Ga", "O", "O", "O", "O", "O", "O", "Ga", "Ga", "Ga", "Ga", "O", "O", "O", "O", "O", "O", "Ga", "Ga", "Ga", "Ga", "O", "O", "O", "O", "O", "O", "Ga", "Ga", "Ga", "Ga", "O", "O", "O", "O", "O", "O", "Ga", "Ga", "Ga", "Ga", "O", "O", "O", "O", "O", "O", "Ga", "Ga", "O", "Ga", "O", "O", "O", "Ga", "O", "O", "O", "Ga", "Ga", "O", "O", "O", "Ga", "O", "Ga", "O", "Ga", "Ga", "O", "O", "O", "O", "Ga", "O", "Ga", "O", "O", "Nb", "O", "O", "O", "O", "Ga", "Nb", "O", "Nb", "Nb", "Nb", "Rh", "Rh", "Rh", "Rh", "Rh", "O", "Rh", "Nb", "Nb", "Rh", "Rh", "Rh", "Nb", "Nb", "Nb", "Rh", "Nb", "Nb", "Nb", "Nb", "Nb", "Rh", "Rh", "Rh", "Rh", "Rh", "Nb", "Nb", "Nb", "Nb", "Nb", "Rh", "Rh", "Rh", "Rh", "Rh"], "cartesian_positions_angstrom": [[3.702, 3.133, -17.019], [8.11, 10.191, -16.612], [5.563, 10.237, -16.579], [2.121, 0.91, -16.691], [2.385, 5.614, -16.666], [3.871, 7.977, -16.53], [6.777, 7.822, -16.382], [6.589, 3.399, -16.432], [5.111, 5.54, -16.464], [4.965, 1.047, -16.024], [3.827, 11.201, -14.845], [5.877, 2.385, -14.771], [2.966, 4.024, -14.672], [6.481, 11.552, -14.477], [5.117, 8.766, -14.386], [2.867, 6.875, -14.336], [6.103, 6.281, -14.236], [1.77, 1.729, -13.984], [7.92, 9.296, -14.079], [4.329, 0.88, -12.512], [2.834, 2.259, -12.23], [6.379, 5.245, -12.472], [4.232, 11.017, -12.349], [0.455, 1.264, -12.329], [2.556, 4.43, -12.335], [3.122, 6.25, -12.211], [2.677, 9.89, -12.132], [5.633, 8.052, -12.046], [5.745, 9.978, -11.807], [4.364, 0.121, -10.742], [4.017, 4.135, -10.803], [5.687, 4.827, -10.749], [1.43, 3.778, -10.657], [7.083, 8.055, -10.638], [2.878, 7.147, -10.613], [4.516, 7.918, -10.538], [7.239, 10.118, -10.539], [4.48, 11.854, -10.549], [1.405, 1.836, -10.609], [5.82, 5.861, -9.228], [2.79, 2.096, -9.173], [4.358, 1.09, -9.171], [2.794, 6.011, -9.161], [2.72, 9.95, -9.127], [5.964, 1.966, -9.148], [2.955, 4.078, -9.104], [5.743, 7.805, -9.045], [4.343, 10.784, -9.05], [5.935, 9.837, -9.047], [4.311, 0.066, -7.637], [4.182, 4.012, -7.638], [1.576, 3.89, -7.647], [4.503, 7.88, -7.592], [7.12, 7.99, -7.614], [4.38, 11.865, -7.58], [5.801, 4.869, -7.638], [2.893, 7.004, -7.592], [7.322, 10.028, -7.558], [1.35, 1.891, -7.581], [4.344, 10.819, -6.052], [4.349, 1.076, -6.08], [2.989, 4.06, -6.052], [5.712, 7.82, -6.04], [2.738, 9.929, -6.091], [5.95, 1.979, -6.093], [5.926, 9.829, -6.097], [2.766, 2.072, -6.116], [2.845, 5.983, -6.082], [5.85, 5.888, -6.112], [5.802, 4.873, -4.557], [2.89, 7.029, -4.557], [7.328, 10.013, -4.557], [1.364, 1.888, -4.557], [4.192, 3.996, -4.557], [4.5, 7.906, -4.557], [1.58, 3.888, -4.557], [7.111, 8.013, -4.557], [4.309, 0.045, -4.557], [4.382, 11.857, -4.557], [4.339, 10.824, -3.038], [4.352, 1.078, -3.038], [2.982, 4.062, -3.038], [5.709, 7.839, -3.038], [2.729, 9.947, -3.038], [5.962, 1.955, -3.038], [5.926, 9.839, -3.038], [2.766, 2.062, -3.038], [2.847, 5.996, -3.038], [5.844, 5.906, -3.038], [5.802, 4.873, -1.519], [2.89, 7.029, -1.519], [7.328, 10.013, -1.519], [1.364, 1.888, -1.519], [4.192, 3.996, -1.519], [4.5, 7.906, -1.519], [1.58, 3.888, -1.519], [7.111, 8.013, -1.519], [4.309, 0.045, -1.519], [4.382, 11.857, -1.519], [4.339, 10.824, 0.0], [4.352, 1.078, 0.0], [2.982, 4.062, 0.0], [5.709, 7.839, 0.0], [2.729, 9.947, 0.0], [5.962, 1.955, 0.0], [5.926, 9.839, 0.0], [2.766, 2.062, 0.0], [2.847, 5.996, 0.0], [5.844, 5.906, 0.0], [5.802, 4.873, 1.519], [2.89, 7.029, 1.519], [7.328, 10.013, 1.519], [1.364, 1.888, 1.519], [4.192, 3.996, 1.519], [4.5, 7.906, 1.519], [1.58, 3.888, 1.519], [7.111, 8.013, 1.519], [4.309, 0.045, 1.519], [4.382, 11.857, 1.519], [4.339, 10.824, 3.038], [4.352, 1.078, 3.038], [2.982, 4.062, 3.038], [5.709, 7.839, 3.038], [2.729, 9.947, 3.038], [5.962, 1.955, 3.038], [5.926, 9.839, 3.038], [2.766, 2.062, 3.038], [2.847, 5.996, 3.038], [5.844, 5.906, 3.038], [5.802, 4.873, 4.557], [2.89, 7.029, 4.557], [7.328, 10.013, 4.557], [1.364, 1.888, 4.557], [4.192, 3.996, 4.557], [4.5, 7.906, 4.557], [1.58, 3.888, 4.557], [7.111, 8.013, 4.557], [4.309, 0.045, 4.557], [4.382, 11.857, 4.557], [4.313, 10.837, 6.078], [4.337, 1.088, 6.045], [2.986, 4.1, 6.026], [5.697, 7.81, 6.084], [2.708, 9.942, 6.102], [5.939, 1.974, 6.055], [5.886, 9.827, 6.122], [2.76, 2.078, 6.096], [2.857, 6.017, 6.104], [5.854, 5.886, 6.132], [1.359, 1.91, 7.501], [7.256, 9.998, 7.552], [4.258, 3.956, 7.543], [2.841, 7.048, 7.626], [1.625, 3.924, 7.619], [7.06, 8.0, 7.649], [4.253, 0.063, 7.597], [5.842, 4.884, 7.683], [4.354, 11.867, 7.628], [4.492, 7.857, 7.683], [5.928, 2.059, 8.984], [3.108, 4.113, 8.993], [4.322, 1.155, 9.032], [2.651, 10.002, 9.078], [2.695, 2.136, 9.107], [2.824, 5.961, 9.132], [4.283, 10.814, 9.148], [5.866, 9.866, 9.186], [5.566, 7.71, 9.248], [5.773, 5.747, 9.344], [1.3, 1.792, 10.427], [7.268, 9.749, 10.487], [6.96, 7.923, 10.575], [4.029, 3.861, 10.639], [4.235, 11.86, 10.656], [4.269, 7.844, 10.723], [2.646, 6.834, 10.792], [4.407, 0.691, 10.82], [5.81, 4.985, 11.06], [6.14, 3.138, 11.567], [1.841, 5.331, 11.647], [4.261, 2.287, 11.848], [2.339, 2.018, 12.023], [8.212, 10.108, 12.022], [5.43, 9.87, 12.168], [4.837, 5.876, 12.414], [3.954, 11.255, 12.442], [4.788, 8.066, 12.773], [2.89, 7.35, 12.777], [2.859, 5.403, 13.533], [1.151, 2.896, 13.551], [6.935, 10.401, 13.552], [2.746, 0.681, 13.919], [5.567, 0.779, 13.996], [7.019, 7.694, 13.941], [5.818, 5.192, 14.174], [3.98, 3.056, 14.262], [3.983, 9.193, 14.261], [1.965, 4.232, 15.881], [4.084, 11.347, 15.885], [2.609, 9.094, 15.82], [5.498, 9.019, 15.788], [3.736, 6.566, 15.874], [7.101, 11.44, 15.97], [4.731, 4.27, 16.356], [2.768, 1.727, 16.301], [6.656, 6.643, 16.178], [5.86, 1.992, 16.327], [4.186, 8.386, 18.189], [5.827, 10.69, 18.208], [4.695, 1.138, 18.541], [0.808, 3.618, 18.517], [2.608, 5.956, 18.304], [5.36, 5.928, 18.327], [7.019, 8.293, 18.2], [2.8, 10.593, 18.232], [1.553, 0.983, 18.504], [3.311, 3.313, 18.417], [2.457, 8.939, 20.629], [3.986, 11.175, 20.62], [2.758, 1.732, 20.851], [4.678, 4.221, 20.49], [6.689, 6.684, 20.443], [3.81, 6.691, 20.552], [5.489, 9.032, 20.546], [7.082, 11.377, 20.627], [0.086, 1.994, 20.811], [2.006, 4.291, 20.911]]}, "structure_relaxed_in_r2scan": {"lattice_angstrom": [[5.808, 0.0, 0.0], [2.884, 11.902, 0.0], [1.934, 2.283, 39.463]], "species": ["Rh", "Rh", "Nb", "Rh", "Nb", "Nb", "Rh", "Nb", "Rh", "Nb", "Rh", "O", "Rh", "Rh", "Rh", "Rh", "Nb", "Nb", "Nb", "Ga", "O", "O", "Nb", "O", "Nb", "O", "O", "Ga", "O", "O", "O", "Ga", "O", "O", "Ga", "O", "Ga", "O", "Ga", "O", "O", "Ga", "O", "O", "O", "Ga", "Ga", "Ga", "O", "O", "O", "O", "O", "O", "O", "Ga", "Ga", "Ga", "Ga", "Ga", "Ga", "Ga", "Ga", "O", "O", "O", "O", "O", "O", "Ga", "Ga", "Ga", "Ga", "O", "O", "O", "O", "O", "O", "Ga", "Ga", "Ga", "Ga", "O", "O", "O", "O", "O", "O", "Ga", "Ga", "Ga", "Ga", "O", "O", "O", "O", "O", "O", "Ga", "Ga", "Ga", "Ga", "O", "O", "O", "O", "O", "O", "Ga", "Ga", "Ga", "Ga", "O", "O", "O", "O", "O", "O", "Ga", "Ga", "Ga", "Ga", "O", "O", "O", "O", "O", "O", "Ga", "Ga", "Ga", "Ga", "O", "O", "O", "O", "O", "O", "Ga", "Ga", "Ga", "Ga", "O", "O", "O", "O", "O", "O", "Ga", "Ga", "O", "Ga", "O", "O", "O", "Ga", "O", "O", "O", "Ga", "Ga", "O", "O", "O", "Ga", "O", "Ga", "O", "Ga", "Ga", "O", "O", "O", "O", "Ga", "O", "Ga", "O", "O", "Nb", "O", "O", "O", "O", "Ga", "Nb", "O", "Nb", "Nb", "Nb", "Rh", "Rh", "Rh", "Rh", "Rh", "O", "Rh", "Nb", "Nb", "Rh", "Rh", "Rh", "Nb", "Nb", "Nb", "Rh", "Nb", "Nb", "Nb", "Nb", "Nb", "Rh", "Rh", "Rh", "Rh", "Rh", "Nb", "Nb", "Nb", "Nb", "Nb", "Rh", "Rh", "Rh", "Rh", "Rh"], "cartesian_positions_angstrom": [[3.685, 3.146, -17.014], [8.103, 10.212, -16.538], [5.513, 10.258, -16.522], [2.111, 0.889, -16.692], [2.451, 5.689, -16.635], [3.824, 8.01, -16.494], [6.732, 7.84, -16.396], [6.645, 3.458, -16.448], [5.138, 5.55, -16.492], [4.988, 1.088, -16.038], [3.809, 11.279, -14.753], [5.907, 2.457, -14.806], [3.056, 4.035, -14.635], [6.522, 11.578, -14.486], [5.122, 8.767, -14.354], [2.74, 6.943, -14.252], [6.071, 6.295, -14.231], [1.775, 1.782, -14.023], [7.824, 9.318, -14.046], [4.328, 0.872, -12.51], [2.79, 2.276, -12.202], [6.384, 5.169, -12.488], [4.219, 10.953, -12.361], [0.459, 1.256, -12.35], [2.538, 4.446, -12.344], [3.119, 6.263, -12.185], [2.666, 9.88, -12.078], [5.58, 8.047, -12.03], [5.778, 9.964, -11.792], [4.352, 0.117, -10.723], [4.022, 4.142, -10.787], [5.696, 4.824, -10.755], [1.442, 3.79, -10.586], [7.06, 8.038, -10.588], [2.861, 7.14, -10.593], [4.477, 7.953, -10.485], [7.235, 10.112, -10.536], [4.447, 11.841, -10.562], [1.417, 1.833, -10.652], [5.807, 5.864, -9.215], [2.785, 2.08, -9.138], [4.363, 1.088, -9.174], [2.785, 6.003, -9.131], [2.708, 9.961, -9.097], [5.971, 1.953, -9.143], [2.948, 4.067, -9.138], [5.737, 7.809, -9.051], [4.338, 10.791, -9.072], [5.931, 9.845, -9.004], [4.312, 0.066, -7.623], [4.176, 4.014, -7.634], [1.576, 3.889, -7.611], [4.502, 7.872, -7.568], [7.115, 7.988, -7.575], [4.376, 11.864, -7.579], [5.798, 4.869, -7.647], [2.891, 6.998, -7.587], [7.319, 10.031, -7.561], [1.353, 1.891, -7.608], [4.344, 10.825, -6.067], [4.353, 1.079, -6.089], [2.986, 4.053, -6.081], [5.716, 7.82, -6.059], [2.733, 9.945, -6.071], [5.961, 1.963, -6.08], [5.928, 9.837, -6.062], [2.766, 2.067, -6.086], [2.844, 5.98, -6.065], [5.843, 5.884, -6.101], [5.802, 4.873, -4.557], [2.89, 7.029, -4.557], [7.328, 10.013, -4.557], [1.364, 1.888, -4.557], [4.192, 3.996, -4.557], [4.5, 7.906, -4.557], [1.58, 3.888, -4.557], [7.111, 8.013, -4.557], [4.309, 0.045, -4.557], [4.382, 11.857, -4.557], [4.339, 10.824, -3.038], [4.352, 1.078, -3.038], [2.982, 4.062, -3.038], [5.709, 7.839, -3.038], [2.729, 9.947, -3.038], [5.962, 1.955, -3.038], [5.926, 9.839, -3.038], [2.766, 2.062, -3.038], [2.847, 5.996, -3.038], [5.844, 5.906, -3.038], [5.802, 4.873, -1.519], [2.89, 7.029, -1.519], [7.328, 10.013, -1.519], [1.364, 1.888, -1.519], [4.192, 3.996, -1.519], [4.5, 7.906, -1.519], [1.58, 3.888, -1.519], [7.111, 8.013, -1.519], [4.309, 0.045, -1.519], [4.382, 11.857, -1.519], [4.339, 10.824, 0.0], [4.352, 1.078, 0.0], [2.982, 4.062, 0.0], [5.709, 7.839, 0.0], [2.729, 9.947, 0.0], [5.962, 1.955, 0.0], [5.926, 9.839, 0.0], [2.766, 2.062, 0.0], [2.847, 5.996, 0.0], [5.844, 5.906, 0.0], [5.802, 4.873, 1.519], [2.89, 7.029, 1.519], [7.328, 10.013, 1.519], [1.364, 1.888, 1.519], [4.192, 3.996, 1.519], [4.5, 7.906, 1.519], [1.58, 3.888, 1.519], [7.111, 8.013, 1.519], [4.309, 0.045, 1.519], [4.382, 11.857, 1.519], [4.339, 10.824, 3.038], [4.352, 1.078, 3.038], [2.982, 4.062, 3.038], [5.709, 7.839, 3.038], [2.729, 9.947, 3.038], [5.962, 1.955, 3.038], [5.926, 9.839, 3.038], [2.766, 2.062, 3.038], [2.847, 5.996, 3.038], [5.844, 5.906, 3.038], [5.802, 4.873, 4.557], [2.89, 7.029, 4.557], [7.328, 10.013, 4.557], [1.364, 1.888, 4.557], [4.192, 3.996, 4.557], [4.5, 7.906, 4.557], [1.58, 3.888, 4.557], [7.111, 8.013, 4.557], [4.309, 0.045, 4.557], [4.382, 11.857, 4.557], [4.317, 10.842, 6.09], [4.344, 1.08, 6.069], [2.99, 4.096, 6.053], [5.709, 7.815, 6.11], [2.707, 9.969, 6.08], [5.95, 1.959, 6.043], [5.893, 9.841, 6.088], [2.762, 2.07, 6.066], [2.864, 6.013, 6.085], [5.851, 5.887, 6.114], [1.365, 1.92, 7.518], [7.26, 9.997, 7.56], [4.264, 3.967, 7.529], [2.849, 7.04, 7.626], [1.629, 3.927, 7.583], [7.089, 8.014, 7.566], [4.26, 0.068, 7.61], [5.851, 4.894, 7.684], [4.357, 11.874, 7.614], [4.503, 7.852, 7.671], [5.94, 2.051, 8.979], [3.142, 4.114, 9.016], [4.329, 1.152, 9.075], [2.666, 10.001, 9.055], [2.696, 2.141, 9.079], [2.822, 5.953, 9.108], [4.29, 10.828, 9.146], [5.877, 9.882, 9.15], [5.526, 7.704, 9.288], [5.769, 5.758, 9.318], [1.311, 1.805, 10.448], [7.274, 9.758, 10.472], [6.989, 7.938, 10.485], [4.064, 3.867, 10.626], [4.242, 11.866, 10.636], [4.256, 7.854, 10.709], [2.641, 6.829, 10.794], [4.401, 0.675, 10.834], [5.792, 5.001, 11.068], [6.146, 3.147, 11.563], [1.824, 5.348, 11.632], [4.281, 2.299, 11.893], [2.34, 2.008, 12.028], [8.185, 10.101, 12.015], [5.404, 9.845, 12.204], [4.84, 5.929, 12.412], [3.931, 11.25, 12.427], [4.722, 8.063, 12.818], [2.846, 7.361, 12.752], [2.803, 5.425, 13.574], [1.1, 2.878, 13.564], [6.924, 10.387, 13.562], [2.798, 0.674, 13.789], [5.604, 0.767, 13.969], [6.952, 7.7, 13.879], [5.822, 5.19, 14.186], [3.919, 3.089, 14.238], [3.914, 9.331, 14.314], [1.914, 4.176, 15.962], [4.048, 11.218, 15.828], [2.557, 9.03, 15.829], [5.473, 8.938, 15.8], [3.75, 6.59, 15.903], [7.139, 11.486, 15.966], [4.647, 4.258, 16.333], [2.642, 1.635, 16.192], [6.742, 6.616, 16.168], [5.803, 1.997, 16.338], [4.282, 8.363, 18.186], [5.835, 10.665, 18.226], [4.671, 1.024, 18.522], [0.738, 3.508, 18.558], [2.697, 5.782, 18.354], [5.436, 5.853, 18.231], [7.013, 8.178, 18.191], [2.752, 10.461, 18.202], [1.472, 0.855, 18.446], [3.189, 3.091, 18.343], [2.463, 8.821, 20.593], [3.966, 11.047, 20.608], [2.697, 1.534, 20.801], [4.601, 4.107, 20.444], [6.705, 6.514, 20.398], [3.864, 6.644, 20.521], [5.532, 8.94, 20.528], [7.084, 11.303, 20.644], [0.026, 1.868, 20.797], [1.986, 4.116, 20.914]]}}], "notes_on_the_results": {"known_limit": "This design's search didn't favour stoichiometric faces.", "notes": ["in cells 1, 2 and 3 one or more of the contact's atoms have at least four O neighbours, as in their oxide, which the mixed layer's thickness can miss; the barrier is that of this reacted interface", "in cells 1, 2 and 3 the two interfaces together hold much more O than the semiconductor's formula gives, as the search could add and remove atoms; a real contact with less O to draw on could have another barrier", "the relaxation of cell 1 stopped before it had settled, so those values aren't a fully relaxed interface's", "the chemical potentials given are in the middle of the range that the two crystals allow; the search could add or remove atoms at those, as if from a reservoir, and the interface energy includes what that gained; had the two crystals been their only source, with pure elements left over, the same cells would give about 1.4 J/m², or less if those elements reacted in turn", "at electron barriers under 0.31 eV the Fermi level is inside r²SCAN's own conduction band, whose electrons may hold the barrier up", "in 1 of its 3 cells the two crystals have mixed, so the interface isn't abrupt: the barrier there is that of the mixed layer found, and not of the contact's own crystal and face, and the interface energy includes the heat of that reaction, as far as this thin cell and short search let it go", "the valence edge is the highest level on the k-mesh, without spin–orbit coupling, so the gap and the hole barrier may be a little over this method's converged values"]}, "run_times": ["structure search with the learned potential PET-MAD, 4 runs (210 to 227 atoms): 635 to 1,189 s each on 16 vCPUs (AMD EPYC, Intel Xeon).", "r²SCAN relaxation, 3 runs (210 to 227 atoms): 537 to 1,439 s each on 16 vCPUs (AMD EPYC).", "r²SCAN single point (210 atoms): 1,738 s on 16 vCPUs (AMD EPYC).", "r²SCAN single point, 2 runs (220 to 227 atoms): 555 to 736 s each on 16 vCPUs (AMD EPYC, Intel Xeon)."]}